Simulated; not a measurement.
{"step": "MoOCl* → MoO* + Cl*", "face": "Mo₅Si₃(110)", "about": "Part of a network of reactions for the thermal atomic layer deposition of Mo5Si3 on itself. The slab was cut from the crystal at rev-vdW-DF2's lattice (a = 9.661, c = 4.905 Å), and is 6.8 Å thick, with its lowest 39% of atoms held and Si outermost. In rev-vdW-DF2 it had the lowest surface energy of 18 endings of 3 low-index faces that aren't polar, each in its smallest cell, at chemical potentials midway between those of the film's equilibria with its two neighbouring solids. In rev-vdW-DF2's tests of this slab with Cl, CO and an adatom, a finer k-mesh than the energies' moved an energy of adsorption by up to 0.01 eV (0.7%), a wider cell (where the site was the same) by 0.010 eV (0.5%), and more held layers by 0.11 eV (5.8%), where the percentages are of those energies' mean size.", "method": "Plane-wave PAW DFT in our DFT code. rev-vdW-DF2 made the structures and vibrations, from starts that learned potentials proposed, and r²SCAN+rVV10, optB88-vdW and RPBE are single points on those structures. optB88-vdW is close kin to rev-vdW-DF2, so their agreement shows little, and RPBE has no dispersion, so it binds large fragments too weakly. A star marks what is adsorbed. Each fragment is alone in its cell on a clean face, where a film that grows is crowded and rough. Energies are electronic, with no zero-point energy unless they say so. The slab is Mo30Si24, with its lowest 21 atoms held, in a cell of 1.01 nm² by 22.5 Å, with a dipole correction. Its k-mesh is 2×2 shifted for structures and 3×3 for energies, which are extrapolated from a Gaussian smearing of 0.2 eV. Each energy had a search for lower electronic states. rev-vdW-DF2's also tested for a magnet, and the other methods have spin only where it found one. Wavenumbers are with the slab held still, so by the reduced mass the stretch of a bond to one of its atoms is too low, by up to about half where that atom is much the lighter. Reactants and products are each at their lowest found, and apart, from runs that aren't among those timed here. Atoms count as bonded within 1.22 times the sum of their covalent radii plus 0.1 Å, and hollows of different stacking aren't told apart.", "search": "The learned potential PET-MAD began 18 scans and 40 guesses with the bonds half made, and refined the lowest, which it also tried at 24 other places. Another learned potential climbed from 32 copies of the lowest tops. DFT tried 3 of the lowest paths, and a lower one may exist. Moves between sites and conformers are taken to be faster than the step. One calculator jumped between all these structures, which is the likely cause of any warning on its trajectory's energy.", "known_errors": ["Against 15 barriers of small molecules on Ru, Rh, Ir and NiAl, derived from measurements (three are those of functionals that match molecular beams, one of them RPBE), the mean absolute error was 0.41 eV (46% of the mean size) in rev-vdW-DF2, 0.50 (55%) in r²SCAN+rVV10, 0.35 (39%) in optB88-vdW and 0.16 (18%) in RPBE. On average rev-vdW-DF2 put the 7 from the gas 0.56 eV (77%) too low, the 5 splittings on the surface 0.29 eV (31%) too low and the 3 recombinations 0.28 eV (22%) too high. In rev-vdW-DF2, 29 differences between them of over 0.2 eV (0.87 on average) were 58% off, and 86% had the right sign. So rev-vdW-DF2 missed our pass mark (0.2 eV and 25%, with differences under 50% off and 85% right in sign). RPBE met it. Trends between faces are barely tested. No measured case had a halogen, a precursor or a large ligand, or was on Mo or a silicide.", "In all 26 whole reactions that were checked against tabulated enthalpies (of metal halides, carbonyls and RuO₄), all four methods put the way from the gaseous precursor to the film too far uphill, by a mean 1.6 to 1.9 eV a molecule (47% to 57% of the mean size). Their spread doesn't show this error, and how it's shared among the steps is unknown.", "A random 162 steps were searched again on PET-MAD alone, about three times as hard and from another seed. In rev-vdW-DF2 its top was over 0.1 eV lower (about 14% of a typical barrier) in 24, and that much higher in 11. Only 10 of the lower ones were converged saddles that lead to the products, and those were at most 0.5 eV lower.", "As a test of the program alone, VASP made r²SCAN+rVV10 single points on the same structures for 1099 steps of smaller fragments without spin. Its barriers differed from our DFT code's by a mean 0.004 eV (0.6% of their mean size), and by at most 0.03."], "outcome": "On the lowest proposed path DFT found no saddle, and its products relaxed straight back to the reactants. The path may rise further, so the barrier is a lower bound for it. The top is no stationary point: DFT relaxed it with its reacting coordinates held where PET-MAD's path was highest, and with springs on any other bond within the adsorbate that was about to part.", "top_above_the_reactants_eV": {"rev-vdW-DF2": 0.19, "r²SCAN+rVV10": 0.21, "optB88-vdW": 0.17, "RPBE": 0.14, "range": "0.07 eV, 39% of their mean size (0.04 eV without RPBE)"}, "reaction_energy_eV": {"rev-vdW-DF2": 0.12, "r²SCAN+rVV10": 0.19, "optB88-vdW": 0.1, "RPBE": -0.26, "range": "0.45 eV, 269% of their mean size (0.09 eV without RPBE)", "signs": "differ, but only by RPBE's"}, "rates": {"about": "By transition-state theory, at kT/h over the highest in free energy of the top and the two sides, with no tunnelling, diffusion or count of equivalent paths. Where two fragments meet, a constant is per site, and is to be multiplied by both coverages. The adsorbate's atoms vibrate harmonically on a rigid slab, with imaginary modes and those under 50 cm⁻¹ raised to that, which understates the entropy of what is loosely bound.", "°C": [200, 300, 400], "forward": {"rev-vdW-DF2_zero_point_change_to_the_top_eV": -0.01, "rev-vdW-DF2_prefactor_over_the_top_at_300_°C_per_s": "3.3e+12", "log10_rate_constant_per_s": {"rev-vdW-DF2": [10.5, 10.9, 11.1], "r²SCAN+rVV10": [10.3, 10.7, 11.0], "optB88-vdW": [10.7, 11.0, 11.3], "RPBE": [11.1, 11.3, 11.5], "range": [0.8, 0.6, 0.5], "range_without_RPBE": [0.4, 0.3, 0.3]}}, "backward": {"rev-vdW-DF2_zero_point_change_to_the_top_eV": -0.01, "rev-vdW-DF2_prefactor_over_the_top_at_300_°C_per_s": "7.4e+11", "log10_rate_constant_per_s": {"rev-vdW-DF2": [11.2, 11.3, 11.4], "r²SCAN+rVV10": [11.8, 11.8, 11.8], "optB88-vdW": [11.2, 11.3, 11.4], "RPBE": [7.8, 8.5, 9.0], "range": [4.0, 3.3, 2.8], "range_without_RPBE": [0.6, 0.5, 0.4]}}}, "in_rev-vdW-DF2": {"apart": {"MoOCl*": "Mo to 3 Mo and 3 Si; Cl to 2 Mo; O to 2 Mo", "MoO*": "Mo to 3 Mo and 3 Si", "Cl*": "Cl to 2 Mo"}, "along_the_path": {"before": {"eV_against_the_top_on_the_structures_mesh": -0.19, "parting_Mo1–Cl2_Å": 2.62, "bonded": "Mo to 3 Mo and 3 Si; Cl to 2 Mo; O to 2 Mo"}, "top": {"eV_against_the_top_on_the_structures_mesh": 0.0, "parting_Mo1–Cl2_Å": 3.29, "bonded": "Mo to 3 Mo and 3 Si; Cl to 2 Mo; O to 2 Mo"}}, "at_the_top": {"bonds_to_the_slab_Å": {"Mo1–Si(s)": [2.35, 2.43, 2.6], "Mo1–Mo(s)": [2.65, 2.88, 3.16], "Cl2–Mo(s)": [2.5, 2.52], "O3–Mo(s)": [2.04, 2.09]}, "own_bonds_Å": {"Mo1–O3": 2.1}, "bader_charge_e": -1.19, "bader_charges_e": {"Mo1": 0.42, "Cl2": -0.57, "O3": -1.04}, "work_function_eV": {"clean": 4.92, "with_it": 4.74}, "d_band_centre_of_the_bonded_atoms_when_clean_eV": -0.34, "largest_move_of_a_slab_atom_Å": 0.33, "wavenumbers_cm-1": "47 97 168 195 205 249 271 351 477", "structure_Å": "Mo1 0.00 0.00 0.63; Cl2 1.13 -3.03 1.23; O3 -2.09 0.23 0.66; Mo(s) 1.02 0.55 -2.01; Si(s) -0.59 -1.40 -1.16; Mo(s) -1.61 1.45 -0.90; Mo(s) 2.03 -1.93 -0.84; Si(s) 2.52 0.49 0.17; Si(s) 0.81 2.21 0.03; Mo(s) 0.21 -3.94 -0.92; Mo(s) -3.35 -0.53 -0.83"}}, "notes": ["Another path has a saddle in rev-vdW-DF2, at +0.98 eV from this top."], "run_times": ["a search for a fragment's poses with the learned potential PET-MAD (57 atoms): 390 s on 16 vCPUs (Intel Xeon).", "a search for a step's saddles with the learned potential PET-MAD (57 atoms): 775 s on 16 vCPUs (AMD EPYC).", "rev-vdW-DF2 search for a saddle and its ends in our DFT code, with the learned potential PET-MAD choosing the steps, 2 runs (57 atoms): 578 to 611 s each on 16 vCPUs (AMD EPYC, Intel Xeon).", "rev-vdW-DF2 relaxation of a slab in our DFT code (54 atoms): 20 s on 16 vCPUs (AMD EPYC).", "rev-vdW-DF2 single point on a slab in our DFT code, with a search for lower electronic states, 3 runs (54 to 57 atoms): 14 to 214 s each on 16 vCPUs (AMD EPYC, Intel Xeon).", "r²SCAN+rVV10 single point on a slab in our DFT code, with a search for lower electronic states, 2 runs (54 to 57 atoms): 105 to 253 s each on 16 vCPUs (Intel Xeon).", "optB88-vdW single point on a slab in our DFT code, with a search for lower electronic states, 2 runs (54 to 57 atoms): 19 to 33 s each on 16 vCPUs (AMD EPYC, Intel Xeon).", "RPBE single point on a slab in our DFT code, with a search for lower electronic states, 2 runs (54 to 57 atoms): 16 to 20 s each on 16 vCPUs (AMD EPYC).", "searches for saddles and their ends with a learned potential, and not DFT (57 atoms): 23 s on one shared H100.", "rev-vdW-DF2 force constants of an adsorbate by finite differences in our DFT code (57 atoms): 249 s on 16 vCPUs (Intel Xeon)."]}